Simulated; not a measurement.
{"formula": "MnPt5Si", "space_group": "P4/mmm", "property": "magnetic moments under pressure", "method": {"name": "r²SCAN, from cells of slightly less and more volume with the shape and atoms relaxed, at 0 K", "program": "dft", "known_error": "In our tests of r²SCAN on three strongly magnetic metals, the net moment's fall with pressure was within 12% of the measured one in two of them, but three times too small in YFe₂, and in 29 crystals whose d ln m/d ln V was 1 or more, another meta-GGA found no magnetic order in half, and typically differed by a factor of two in the rest."}, "notes": ["The values leave out spin–orbit coupling.", "The remaining notes are on the crystal's structure and ground state.", "r²SCAN can give a metal moments that are too large, or that the real one lacks, and can choose the wrong order."], "structure": {"cell": {"a": 3.907, "c": 6.986}, "sites": [["Mn", "1a", 0, 0, 0], ["Pt", "1c", 0.5, 0.5, 0], ["Pt", "4i", 0, 0.5, 0.2891], ["Si", "1d", 0.5, 0.5, 0.5]], "relaxed_in": "r²SCAN", "starting_structure": "a calculated one from the Alexandria database"}, "values": {"log_moment_slope_with_log_volume": 0.33, "hydrostatic_bulk_modulus_GPa": 222}, "ground_state": {"method": "r²SCAN", "program": "dft", "energy_above_hull_meV_per_atom": 6, "magnetic_order": "ferromagnetic"}, "notes_on_the_results": {"notes": ["With 2% less and more volume (steps of 0.02 in ln V), and the shape and atoms relaxed, in the same magnetic order, the pressure changes by +4.66 and −4.21 GPa, which is a bulk modulus of 222 GPa. Each 1% of volume changes a by 0.31% and c by 0.39%.", "The integral of the spin density's size, which is 0.71 μB per atom, changes by −0.67% when squeezed and by +0.64% when stretched, so d ln m/d ln V is 0.33. The net moment changes by −0.032 and +0.031 μB per formula unit."]}, "run_times": {"this_property": ["r²SCAN relaxation in a fixed cell, 5 runs (7 atoms, 810 k-points, spin-polarised): from 8 s (1 step) to 14 s (2 steps) on 16 vCPUs (AMD EPYC), summing to 57 s."]}}